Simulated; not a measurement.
{"formula": "CaFe6Al6", "space_group": "Immm", "property": "electric field gradients and quadrupole couplings", "method": {"name": "r²SCAN", "program": "dft", "known_error": "In our tests on 74 crystals, none a known magnet or with a U, 83 quadrupole couplings lay typically 10% from the measured ones, but small ones can be far off, and in four salts with nearly degenerate d orbitals Fe's Mössbauer splittings were mostly 1.6 to 3 times too large."}, "notes": ["The gradients are for atoms at rest. Vzz is the tensor's principal value of largest size. A coupling is the size of eQVzz/h, for the isotope's tabulated quadrupole moment Q (Stone, IAEA, INDC(NDS)-0833, 2021). A site's number counts its element's sites in the structure's order.", "The gradients are those of the magnetic state, whose order, uneven filling of the orbitals or slight distortion can give a site a gradient or an asymmetry that the structure's symmetry forbids. Where it makes a site's atoms differ, the largest is given. An NQR line leaves out the hyperfine field of that order, which would split it.", "The remaining notes are on the crystal's structure and ground state.", "r²SCAN puts the magnetic metals Cr, Fe and Co too low in energy beside many of their compounds, so one that has been made can seem unstable, most of all where that element is among its competing phases.", "r²SCAN can give a metal moments that are too large, or that the real one lacks, and can choose the wrong order."], "caution": "Some of these results are doubtful; see the notes after them.", "structure": {"cell": {"a": 4.977, "b": 8.593, "c": 8.639}, "sites": [["Ca", "2a", 0, 0, 0], ["Fe", "4h", 0, 0.2571, 0.5], ["Fe", "8k", 0.25, 0.25, 0.25], ["Al", "4g", 0, 0.3339, 0], ["Al", "4i", 0, 0, 0.3461], ["Al", "4j", 0.5, 0, 0.1931]], "relaxed_in": "r²SCAN", "starting_structure": "a calculated one from the Alexandria database"}, "values": {"sites": {"Ca": {"Vzz_1e21_V_per_m2": -1.09, "asymmetry": 0.01, "isotope": "43Ca", "quadrupole_coupling_size_MHz": 1.08, "highest_NQR_line_MHz": 0.231}, "Fe1": {"Vzz_1e21_V_per_m2": -6.4, "asymmetry": 0.61}, "Fe2": {"Vzz_1e21_V_per_m2": -5.87, "asymmetry": 0.6}, "Al1": {"Vzz_1e21_V_per_m2": 3.04, "asymmetry": 0.19, "Vzz_axis": "along b (along its bonds to Al and Ca)", "isotope": "27Al", "quadrupole_coupling_size_MHz": 10.8, "highest_NQR_line_MHz": 3.21}, "Al2": {"Vzz_1e21_V_per_m2": -3.47, "asymmetry": 0.53, "Vzz_axis": "along b", "isotope": "27Al", "quadrupole_coupling_size_MHz": 12.3, "highest_NQR_line_MHz": 3.51}, "Al3": {"Vzz_1e21_V_per_m2": -3.79, "asymmetry": 0.55, "Vzz_axis": "along b", "isotope": "27Al", "quadrupole_coupling_size_MHz": 13.4, "highest_NQR_line_MHz": 3.83}}}, "ground_state": {"method": "r²SCAN", "program": "dft", "energy_above_hull_meV_per_atom": 31, "magnetic_order": "ferromagnetic"}, "notes_on_the_results": {"notes": ["By Löwdin's projections, Al1's p orbital along the axis of Vzz holds 0.69 electrons, and the two across it 0.85 each on average; Al2's p orbital along the axis of Vzz holds 0.97 electrons, and the two across it 0.72 each on average; Al3's p orbital along the axis of Vzz holds 0.97 electrons, and the two across it 0.74 each on average. These counts move charge from anions to cations, so they compare only between sites with like neighbours, and to about 0.03 electron. In our tests such counts followed large changes of a gradient, but not always those of about 10%.", "At Ca, Fe1 and Fe2, a coarser mesh of k-points may change the gradient by up to a quarter, or by 0.04 × 10²¹ V/m² where it is small."]}, "run_times": {"this_property": ["r²SCAN single point with electric field gradients, 2 runs (13 atoms, spin-polarised): 35 s (500 k-points) and 74 s (1,215 k-points) on 16 vCPUs (AMD EPYC).", "r²SCAN single point (13 atoms, 500 k-points, spin-polarised): 36 s on 16 vCPUs (AMD EPYC).", "Together these used 39 vCPU-minutes."]}}